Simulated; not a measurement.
{"formula": "C8H9NO6", "space_group": "Pc", "property": "Bader charges", "method": {"name": "r²SCAN+rVV10, with Bader's analysis of the density", "program": "our DFT code", "known_error": "In our tests on over 100 crystals, our DFT code's and VASP's mean charges of an element differed by 0.01 e in the median, and by about 0.3 e at most, in perchlorates, where our DFT code's match a calculation with all the electrons."}, "notes": ["Sites are numbered by element in the order of the structure's list, and are given only where an element's atoms differ by 0.05 e or more.", "A Bader charge is not an oxidation state: in a salt it's usually smaller, and in an alloy it also counts how the atoms share the space.", "Our own script averages the atoms' charges, and gives any maximum of the density on a bond between two like atoms of a non-metal or metalloid to those atoms.", "The remaining notes are on the crystal's structure and ground state.", "In a crystal of molecules, the gap in r²SCAN+rVV10 was typically 35 to 45% narrower than by G₀W₀ in our tests."], "structure": {"cell": {"a": 3.882, "b": 13.105, "c": 8.56, "beta": 102.37}, "sites": [["C", "2a", 0, 0.0522, 0], ["C", "2a", 0.0181, 0.2571, 0.3538], ["C", "2a", 0.0534, 0.1239, 0.867], ["C", "2a", 0.1256, 0.4344, 0.4269], ["C", "2a", 0.1604, 0.2325, 0.9269], ["C", "2a", 0.263, 0.2306, 0.4877], ["C", "2a", 0.3661, 0.4023, 0.5594], ["C", "2a", 0.9469, 0.361, 0.3192], ["H", "2a", 0.0767, 0.4847, 0.9059], ["H", "2a", 0.2881, 0.0935, 0.8298], ["H", "2a", 0.331, 0.1523, 0.5183], ["H", "2a", 0.3479, 0.1296, 0.1333], ["H", "2a", 0.514, 0.4548, 0.6456], ["H", "2a", 0.6261, 0.2814, 0.6851], ["H", "2a", 0.5928, 0.3313, 0.1269], ["H", "2a", 0.7908, 0.0778, 0.6563], ["H", "2a", 0.8858, 0.1979, 0.2759], ["O", "2a", 0.0146, 0.307, 0.8537], ["O", "2a", 0.2098, 0.065, 0.1416], ["O", "2a", 0.4132, 0.2341, 0.0517], ["O", "2a", 0.7197, 0.3915, 0.1907], ["O", "2a", 0.7608, 0.126, 0.7406], ["O", "2a", 0.7824, 0.0165, 0.4769], ["N", "2a", 0.4332, 0.3024, 0.587]], "relaxed_in": "r²SCAN+rVV10", "starting_structure": "a measured one from the Crystallography Open Database"}, "values": {"mean_charges_e": {"C": 0.7, "H": 0.36, "O": -1.24, "N": -1.38}, "charges_of_unlike_sites_e": {"C1": 1.66, "C2": 0.02, "C3": 0.52, "C4": 0.01, "C5": 1.75, "C6": 0.5, "C7": 0.48, "C8": 0.67, "H1": 0.15, "H2": 0.15, "H3": 0.14, "H4": 0.64, "H5": 0.16, "H6": 0.55, "H7": 0.66, "H8": 0.63, "H9": 0.11, "O1": -1.26, "O2": -1.22, "O3": -1.28, "O4": -1.23, "O5": -1.21, "O6": -1.25}, "mean_basin_volumes_Å3": {"C": 8.3, "H": 3.7, "O": 16.4, "N": 12.8}}, "ground_state": {"method": "r²SCAN+rVV10", "program": "our DFT code", "energy_above_hull_meV_per_atom": 175, "magnetic_order": "none"}, "notes_on_the_results": {"notes": ["The remaining notes are on the crystal's structure and ground state.", "Its volume ends 6% smaller than in the measured structure from which it began. The calculation leaves out thermal and zero-point expansion."]}, "run_times": {"this_property": ["Our DFT code, r²SCAN+rVV10 single point with Bader charges (48 atoms, 96 k-points): 50 s on 16 vCPUs (Intel Xeon)."]}}